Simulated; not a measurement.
{"formula": "Mg2CuAu5", "space_group": "Pbam", "property": "Mössbauer parameters", "of": {"nucleus": "197Au"}, "method": {"name": "r²SCAN", "program": "dft", "known_error": "Those of linear gold(I) were 11 to 38% too small, and those of square-planar gold(III) up to 1.9 mm/s off, most of all where the measured one is near zero."}, "notes": ["Spin–orbit coupling is left out, which can move the gradients at and beside Au. In our tests it moved some heavy elements' by next to nothing, and Bi's in Bi₂Se₃ by over half.", "Where the asymmetry is near 1, the signs and Vzz's axis say little."], "values": {"sites": {"Au1": {"isomer_shift_mm_per_s": null, "quadrupole_splitting_mm_per_s": 1.06, "Vzz_1e21_V_per_m2": 8.71, "asymmetry": 0.99}, "Au2": {"isomer_shift_mm_per_s": null, "quadrupole_splitting_mm_per_s": -0.99, "Vzz_1e21_V_per_m2": -8.64, "asymmetry": 0.7, "Vzz_axis": "along c"}, "Au3": {"isomer_shift_mm_per_s": null, "quadrupole_splitting_mm_per_s": -1.1, "Vzz_1e21_V_per_m2": -9.34, "asymmetry": 0.82, "Vzz_axis": "at 62° to its shortest bond (to Cu)"}}}, "structure": {"cell": {"a": 5.654, "b": 11.318, "c": 4.144}, "sites": [["Mg", "4g", 0.2178, 0.3667, 0], ["Cu", "2b", 0, 0, 0.5], ["Au", "2d", 0, 0.5, 0.5], ["Au", "4g", 0.2112, 0.1088, 0], ["Au", "4h", 0.0284, 0.7569, 0.5]], "relaxed_in": "r²SCAN", "starting_structure": "a calculated one from the Alexandria database"}, "ground_state": {"method": "r²SCAN", "program": "dft", "energy_above_hull_meV_per_atom": 17, "magnetic_order": "none"}, "notes_on_the_results": {"notes": ["The parameters are for atoms at rest. Velocities are for the γ ray of 77.3 keV. The splitting has the sign of eQVzz, for the ground level's tabulated quadrupole moment Q of +547 mb (Stone, IAEA, INDC(NDS)-0833, 2021). A site's number counts its element's sites in the structure's order.", "At Au1 the isomer shift comes out as +1.95 mm/s.", "At Au1 the asymmetry is so near 1 that the quadrupole splitting and Vzz have no sign.", "At Au2 the isomer shift comes out as +2.11 mm/s.", "At Au3 the isomer shift comes out as +1.80 mm/s.", "By Löwdin's projections in the DFT code, Au1's d orbitals hold 9.79 electrons, and dxy + dx²−y² − (dxz + dyz)/2 − dz² is +0.02, with z along the axis of Vzz; Au2's d orbitals hold 9.79 electrons, and dxy + dx²−y² − (dxz + dyz)/2 − dz² is +0.02, with z along the axis of Vzz; Au3's d orbitals hold 9.79 electrons, and dxy + dx²−y² − (dxz + dyz)/2 − dz² is +0.02, with z along the axis of Vzz. These counts move charge from anions to cations, so they compare only between sites with like neighbours, and to about 0.03 electron. A positive imbalance makes Vzz more positive, but uneven p orbitals, which aren't counted, often outweigh it.", "The isomer shift is against a source in Pt, from the density at the nucleus by a straight line that is fitted to the measured shifts of 12 sites. It misses those by nearly a fifth of their range, so the shift isn't given as a value."]}, "run_times": {"this_property": ["r²SCAN single point with electric field gradients (16 atoms, 704 k-points): 2.0 min on 4 vCPUs (Intel Xeon).", "r²SCAN single point with electric field gradients on a coarser k-mesh as a check (16 atoms, 378 k-points): 1.8 min on 4 vCPUs (Intel Xeon).", "r²SCAN single point (16 atoms, 378 k-points): 23 s on 16 vCPUs (AMD EPYC).", "Together these used 21 vCPU-minutes."]}}